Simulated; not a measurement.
{"formula": "Zr2MnAg", "space_group": "P4/mmm", "property": "plasma frequency and Fermi velocity", "method": {"name": "r²SCAN", "program": "The DFT code and BoltzTraP2 26.3.1", "known_error": "In our tests on 28 metals, its plasma frequencies missed the measured ones by 13% in the median and were mostly too high, most of all in the magnets Fe and FeSn, at 1.7 and 2.6 times the measured."}, "notes": ["BoltzTraP2 interpolated the bands from 1518 irreducible k-points. The sums over the Fermi surface are at 300 K, without spin–orbit coupling. The plasma frequency is Drude's, unscreened. All electrons are taken to have one mean free path λ, which isn't calculated. Correlations that make electrons heavier are left out.", "These are the figures of the magnetic order that is given, and can change much with that order.", "The remaining notes are on the crystal's structure and ground state.", "r²SCAN can give a metal moments that are too large, or that the real one lacks, and can choose the wrong order."], "structure": {"cell": {"a": 3.084, "c": 8.142}, "sites": [["Zr", "2g", 0, 0, 0.2365], ["Mn", "1c", 0.5, 0.5, 0], ["Ag", "1d", 0.5, 0.5, 0.5]], "relaxed_in": "r²SCAN", "starting_structure": "a calculated one from the Alexandria database"}, "values": {"plasma_frequency_eV": 4.92, "rms_fermi_velocity_1e5_m_per_s": 5.24, "resistivity_times_mean_free_path_1e-16_ohm_m2": 11.0, "lowest_plasma_frequency_eV": 4.92, "highest_plasma_frequency_eV": 4.93, "resistivity_times_mean_free_path_along_best_axis_1e-16_ohm_m2": 10.7, "resistivity_times_mean_free_path_along_worst_axis_1e-16_ohm_m2": 11.6, "spin_polarisation_of_current_percent": 38}, "ground_state": {"method": "r²SCAN", "program": "dft", "energy_above_hull_meV_per_atom": 69, "magnetic_order": "ferrimagnetic"}, "notes_on_the_results": {"notes": ["The plasma frequency is 4.93 eV in the ab plane and 4.92 along c, with a root mean square of 4.92.", "The resistivity times λ is 10.7 × 10⁻¹⁶ Ω m² in the ab plane and 11.6 along c, with a harmonic mean of 11.0.", "The mean plasma frequency is 4.09 eV for the majority spin and 2.74 eV for the minority spin, which add in squares. In these sums the two spins have 0.40 and 0.25 states per eV and atom, with root-mean-square velocities of 5.54 and 4.71 × 10⁵ m/s. With one relaxation time, the current's spin polarisation is 38%, in favour of the majority spin."]}, "run_times": {"this_property": ["r²SCAN single point with band energies, 8 runs (4 atoms, 2,704 k-points, spin-polarised): from 12 s (bands at 105 k-points) to 21 s (bands at 759 k-points) on 16 vCPUs (AMD EPYC), summing to 2.0 min.", "BoltzTraP2, band interpolation and Boltzmann transport, 4 runs (4 atoms, 8 bands): from 12 s (105 irreducible k-points) to 20 s (1,518 irreducible k-points) on 4 vCPUs (AMD EPYC), summing to 59 s.", "Together these used 36 vCPU-minutes."]}}